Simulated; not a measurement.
{"formula": "AgAlO2", "space_group": "R-3m", "property": "pair of antisites", "of": {"defect": "Ag and Al on each other's sites", "charge": 0}, "method": {"name": "r²SCAN supercell, relaxed in a fixed cell", "program": "dft", "known_error": "It wasn't checked against measurement; in seven tests a larger cell changed it by up to 0.34 eV, and may change it by more where the two atoms aren't neighbours or leave their sites."}, "notes": ["Two nearby atoms of unlike elements, from among Ag and Al, were exchanged in a supercell of 100 atoms that repeats every 10.3 Å, and all atoms were relaxed in the fixed cell.", "Only the neutral defect was calculated, though in a crystal with a gap a charged one may cost less.", "The remaining notes are on the crystal's structure and ground state.", "r²SCAN puts Cu's and Ag's filled d levels too high, so such a compound's gap is typically 0.8 to 1.5 eV too narrow, and can close."], "structure": {"cell": {"a": 2.88, "c": 18.39}, "sites": [["Ag", "3a", 0, 0, 0], ["Al", "3b", 0, 0, 0.5], ["O", "6c", 0, 0, 0.1148]], "relaxed_in": "r²SCAN", "starting_structure": "a calculated one from the Materials Cloud three-dimensional crystals database, as copied in the data set Massive Atomic Diversity"}, "values": {"energy_to_exchange_two_nearby_atoms_eV": 7.7}, "ground_state": {"method": "r²SCAN", "program": "dft", "energy_above_hull_meV_per_atom": 0, "magnetic_order": "none"}, "notes_on_the_results": {"notes": ["The pair is Ag–Al (3.49 Å), whose exchange takes 7.70 eV.", "The mean distance to the atoms that were nearest to each site goes from 2.11 to 1.81 Å with Al on Ag's site and from 1.92 to 2.21 Å with Ag on Al's site. The distances that shorten by 0.4 Å or more, to under 3.6 Å, are 2 Ag–O from 3.57 to 3.04 Å and 1 O–O from 4.22 to 3.56 Å.", "The exchanged atoms' moments: Ag +0.4 μB, against +0.0 on its own site. Each is counted in a sphere whose size follows the atom's shortest bond, so part of a change can come from that. It has a moment of 2.00 μB. The crystal's gap in r²SCAN is 1.86 eV, and the swap leaves 2.0 electrons in it, about 0.5 eV above the valence band, and 1.0 electrons in it, about 1.1 eV above the valence band, and 1.0 empty states in it, about 1.6 eV above the valence band. Further empty levels lie down to about 0.2 eV under the conduction band, and further filled levels lie up to about 0.2 eV above the valence band.", "A learned potential (PET-OMat) gave DFT its first guess, and found no other low minimum by pushing the atoms around this pair, leaving aside any in which it goes back."]}, "run_times": {"this_property": ["The learned potential PET-OMat, relaxations of a supercell with an antisite pair (100 atoms, 1 defect position): 55 s on 16 vCPUs (AMD EPYC).", "r²SCAN relaxation in a fixed cell, 3 runs (100 atoms, 9 k-points): from 2.0 min (4 steps) to 25 min (spin-polarised, 13 steps) on 16 vCPUs (AMD EPYC), summing to 32 min.", "r²SCAN single point, 2 runs (100 atoms, spin-polarised): 2.4 min (9 k-points) and 5.3 min (3×3×3 k-mesh) on 16 vCPUs (AMD EPYC).", "r²SCAN single point, 2 runs (4 atoms): 2 s (225 k-points) and 3 s (675 k-points) on 4 vCPUs (AMD EPYC).", "Together these used 11 vCPU-hours.", "Its runs, timed or not, include those on the perfect crystal."]}}